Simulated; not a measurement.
{"material": "GaN with Sc on 16.7% of the cation sites, as a (0001) film at +2% biaxial strain", "wanted": "its permittivity, stiffness and piezoelectric constants", "series": ["GaN with n Sc on cation sites, in a cell of 48 formula units, as a film at +2% strain: the number n changes", "GaN with 8 Sc on cation sites, in a cell of 48 formula units, as a film: the strain changes", "GaN with 8 X on cation sites, in a cell of 48 formula units, as a film at +2% strain: the element X changes"], "method": "Plane-wave PAW DFT in our DFT code, at 0 K, in a neutral periodic cell of 48 formula units, Ga40Sc8N48, with a smooth cutoff centred at 570 eV (510 in HSE06). Structures were searched with the learned potential PET-MAD, and relaxed on the forces of r²SCAN+rVV10. The cations are in one fixed quasi-random arrangement. The film is a bulk cell with no surfaces, whose plane is held at this strain from the same composition's stress-free wurtzite phase (positive is tensile). Its height is free. Values in r²SCAN, PBEsol and LDA are each relaxed again in that functional, on its own lattice. Gaps are between the last filled and the first empty level on four k-points that include Γ, after a search for lower electronic states, and HSE06's are on the r²SCAN+rVV10 structures. Optical permittivities and Born charges are by perturbation theory, on k-points that our DFT code refines. The ions' harmonic response, the stiffness and the Berry phases are by finite differences on a shifted 2×2×2 k-mesh.", "definitions": "Permittivities are relative and at fixed strain, stiffnesses are at fixed field, and piezoelectric constants are the proper ones. All are those of one domain, with no part from moving walls, hopping defects or a change of phase. Axis 3 is c, from a cation to the anion that it bonds along c, and the tensors are averaged about it. d33f = e33/C33 and e31f = e31 − e33·C13/C33 are a clamped film's, kt² = e33²/(e33² + ε₀·ε33·C33), and the sound speed is the longitudinal one at open circuit. Stiffnesses are the slopes of the stress in the strained state, and C13 is that of σ3. The effective polar frequency is that at which one vibration with all the Born charges' strength would give the ions' part of the permittivity. The shifts are means along axis 3, for a field or a strain along it, and linearity is tested only there. Coordinations are Hoppe's effective ones.", "known_errors": ["Mean errors of r²SCAN+rVV10 against measurements at room temperature, with marks that were set beforehand: undoped wurtzites' stiffness, 5% on 15 values (mark 10%); undoped wurtzites' piezoelectric constants, 17% on 6 values (mark 20%); undoped wurtzites' static permittivity, 8% on 5 values (mark 15%); d33 in wurtzite alloys other than AlScN, 57% on 4 values (mark 30%), which misses; their gain in d33, 37% on 6 changes with doping (mark 50%); wurtzites' optical permittivity, 12% on 11 values (mark 10%) and 37% on 5 changes with doping (mark 50%), which misses.", "For GaN alone, the sizes were off by these amounts: static permittivity +0 to +1% (2 values); stiffness −2 to +5% (5 values); optical permittivity +1% (1 value).", "Most alloys' measured values are films' or resonators', and laboratories differ by up to about half, so that error may not all be the method's. Strained films, GaN's piezoelectric constants and hosts other than AlN, GaN and ZnO weren't checked against measurements.", "Against denser k-meshes, in three alloys, the semilocal permittivities, stiffnesses and e33 moved by 0.2% at most, and the shears' e by under 2%.", "In 8 polar cells VASP, along our DFT code's patterns of shifts, differed on average by 12.6% in the ions' part of ε33, 1.2% in e33 and 0.3% in C33.", "In 12 nitride alloys, the standard deviation between two or three quasi-random arrangements was 0 to 8% in e33, 1 to 12% in d33f and 0 to 5% in ε33."], "phases": {"wurtzite": {"static_permittivity_33": {"r²SCAN+rVV10": 12.49, "r²SCAN": 12.54, "PBEsol": 13.24, "LDA": 12.81}, "static_permittivity_11": {"r²SCAN+rVV10": 10.67, "r²SCAN": 10.76, "PBEsol": 11.28, "LDA": 10.89}, "optical_permittivity_33": {"r²SCAN+rVV10": 5.8, "r²SCAN": 5.78, "PBEsol": 6.33, "LDA": 6.16}, "optical_permittivity_11": {"r²SCAN+rVV10": 5.72, "r²SCAN": 5.71, "PBEsol": 6.21, "LDA": 6.06}, "e33_C_per_m2": {"r²SCAN+rVV10": 1.68, "r²SCAN": 1.59, "PBEsol": 1.64, "LDA": 1.74}, "e31_C_per_m2": {"r²SCAN+rVV10": -0.35, "r²SCAN": -0.31, "PBEsol": -0.33, "LDA": -0.38}, "e15_C_per_m2": {"r²SCAN+rVV10": -0.18, "r²SCAN": -0.15, "PBEsol": -0.17, "LDA": -0.2}, "d33f_pm_per_V": {"r²SCAN+rVV10": 6.26, "r²SCAN": 5.94, "PBEsol": 6.46, "LDA": 6.49}, "e31f_C_per_m2": {"r²SCAN+rVV10": -1.02, "r²SCAN": -0.92, "PBEsol": -0.99, "LDA": -1.1}, "thickness_coupling_kt2_percent": {"r²SCAN+rVV10": 8.7, "r²SCAN": 7.8, "PBEsol": 8.3, "LDA": 9.0}, "C33_GPa": {"r²SCAN+rVV10": 268, "r²SCAN": 268, "PBEsol": 253, "LDA": 268}, "C11_GPa": {"r²SCAN+rVV10": 293, "r²SCAN": 290, "PBEsol": 277, "LDA": 295}, "C12_GPa": {"r²SCAN+rVV10": 118, "r²SCAN": 113, "PBEsol": 111, "LDA": 121}, "C13_GPa": {"r²SCAN+rVV10": 107, "r²SCAN": 103, "PBEsol": 102, "LDA": 110}, "C44_GPa": {"r²SCAN+rVV10": 91, "r²SCAN": 91, "PBEsol": 85, "LDA": 89}, "sound_speed_along_c_km_per_s": {"r²SCAN+rVV10": 7.31, "r²SCAN": 7.3, "PBEsol": 7.11, "LDA": 7.24}, "gap_eV": {"r²SCAN+rVV10": 2.4, "r²SCAN": 2.41, "PBEsol": 1.97, "LDA": 2.18, "HSE06": 3.24}, "lattice_constants_A": {"r²SCAN+rVV10": [3.3, 5.117], "r²SCAN": [3.307, 5.131], "PBEsol": [3.303, 5.123], "LDA": [3.272, 5.075]}, "what_explains_them_in_r²SCAN+rVV10": {"c_over_a": 1.551, "mean_u": 0.3874, "least_and_most_buckling_of_a_column_A": [0.42, 0.61], "volume_per_cation_site_A3": 24.12, "density_g_per_cm3": 5.479, "by_element": {"Ga": {"coordination": 4.0, "bond_A": 1.969, "bader_charge_e": 1.65, "born_charge_11_33_e": [2.7, 2.8], "shift_against_N_pm_per_MV_per_cm": 0.27, "shift_against_N_pm_per_percent_of_strain": 0.98}, "Sc": {"coordination": 4.0, "bond_A": 2.09, "bader_charge_e": 1.91, "born_charge_11_33_e": [2.97, 3.38], "shift_against_N_pm_per_MV_per_cm": 0.46, "shift_against_N_pm_per_percent_of_strain": 2.58}, "N": {"coordination": 3.9, "bond_A": 1.984, "bader_charge_e": -1.69, "born_charge_11_33_e": [-2.74, -2.89]}}, "mean_stress_in_the_plane_GPa": 6.9, "effective_polar_frequency_11_33_per_cm": [521, 473], "ions'_part_of_the_permittivity_33": {"linear": 6.7, "between fields of ±1 MV/cm": 6.7}, "with_the_ions_clamped": {"e33_C_per_m2": -0.79, "C33_GPa": 381}, "ions'_part_of_e33_C_per_m2": {"linear": 2.47, "between strains of ±0.5%": 2.47}}}}, "changes": {"from": "GaN with Sc on 16.7% of the cation sites, as a (0001) film at 0% biaxial strain", "the wurtzite phase's static permittivity along c": {"r²SCAN+rVV10": 0.79, "r²SCAN": 0.76, "PBEsol": 0.87, "LDA": 0.87, "methods_agree_on_the_sign": "yes"}, "the wurtzite phase's e33, in C/m²": {"r²SCAN+rVV10": 0.47, "r²SCAN": 0.46, "PBEsol": 0.48, "LDA": 0.5, "methods_agree_on_the_sign": "yes"}, "the wurtzite phase's d33 with its plane clamped, in pm/V": {"r²SCAN+rVV10": 2.37, "r²SCAN": 2.27, "PBEsol": 2.52, "LDA": 2.51, "methods_agree_on_the_sign": "yes"}, "the wurtzite phase's thickness coupling kt², in %": {"r²SCAN+rVV10": 4.4, "r²SCAN": 4.0, "PBEsol": 4.3, "LDA": 4.5, "methods_agree_on_the_sign": "yes"}, "the wurtzite phase's C33, in GPa": {"r²SCAN+rVV10": -42, "r²SCAN": -41, "PBEsol": -41, "LDA": -44, "methods_agree_on_the_sign": "yes"}}, "r²SCAN+rVV10_structure_of_the_wurtzite_phase": {"cell_A": [[9.899, 0.0, 0.0], [0.0, 11.43, 0.0], [0.0, 0.0, 10.234]], "fractional_positions": {"Ga": "0.0018 0.0005 0.0010; 0.1651 0.2484 0.0001; 0.9994 0.1639 0.2515; 0.1624 0.4116 0.2506; 0.9959 0.0001 0.5016; 0.1616 0.2496 0.5019; 0.9986 0.1671 0.7508; 0.1641 0.4136 0.7513; 0.0048 0.5022 0.9998; 0.1618 0.7533 0.0009; 0.0023 0.6705 0.2520; 0.1603 0.9199 0.2504; 0.9962 0.4988 0.5030; 0.1600 0.7535 0.5015; 0.9980 0.6672 0.7499; 0.1626 0.9201 0.7518; 0.3301 0.9999 0.0037; 0.4994 0.2511 0.0022; 0.3311 0.1705 0.2496; 0.5027 0.4080 0.2539; 0.5035 0.2456 0.5003; 0.3316 0.1625 0.7520; 0.3319 0.4944 0.0078; 0.4981 0.7520 0.9994; 0.5035 0.9218 0.2518; 0.5062 0.7521 0.5025; 0.4987 0.9181 0.7498; 0.8344 0.2498 0.0000; 0.6683 0.1624 0.2522; 0.6718 0.9986 0.5039; 0.8337 0.2500 0.5022; 0.6687 0.1667 0.7498; 0.8371 0.4181 0.7540; 0.6635 0.4988 0.9992; 0.8403 0.7500 0.0007; 0.8363 0.9187 0.2518; 0.6738 0.5004 0.5041; 0.8341 0.7498 0.5020; 0.6728 0.6702 0.7529; 0.8386 0.9152 0.7503", "Sc": "0.3321 0.0008 0.4912; 0.5011 0.4126 0.7428; 0.3301 0.6712 0.2396; 0.3296 0.4976 0.4863; 0.3303 0.6684 0.7480; 0.6677 0.0001 0.9916; 0.8358 0.4143 0.2429; 0.6680 0.6696 0.2437", "N": "0.9991 0.0025 0.1916; 0.1628 0.2478 0.1908; 0.9977 0.1648 0.4432; 0.1507 0.4103 0.4403; 0.9987 0.0030 0.6924; 0.1653 0.2476 0.6938; 0.9994 0.1662 0.9416; 0.1669 0.4143 0.9435; 0.0109 0.5077 0.1893; 0.1562 0.7598 0.1901; 0.9986 0.6646 0.4437; 0.1535 0.9149 0.4402; 0.0009 0.5001 0.6950; 0.1550 0.7574 0.6924; 0.0018 0.6656 0.9403; 0.1661 0.9186 0.9435; 0.3315 0.0026 0.1990; 0.5016 0.2446 0.1936; 0.3314 0.1786 0.4397; 0.5137 0.4108 0.4483; 0.3303 0.9981 0.6947; 0.4995 0.2357 0.6902; 0.3328 0.1662 0.9445; 0.4967 0.4165 0.9468; 0.3336 0.4870 0.2039; 0.5001 0.7634 0.1884; 0.3327 0.6786 0.4477; 0.5123 0.9149 0.4429; 0.3238 0.4954 0.6889; 0.5104 0.7543 0.6940; 0.3303 0.6633 0.9578; 0.4885 0.9138 0.9402; 0.6692 0.9997 0.1948; 0.8337 0.2387 0.1904; 0.6698 0.1636 0.4442; 0.8339 0.4154 0.4466; 0.6703 0.9993 0.6989; 0.8337 0.2518 0.6939; 0.6665 0.1775 0.9398; 0.8359 0.4182 0.9482; 0.6569 0.4947 0.1889; 0.8442 0.7562 0.1907; 0.6691 0.6653 0.4473; 0.8339 0.9154 0.4440; 0.6779 0.5059 0.6960; 0.8358 0.7513 0.6930; 0.6683 0.6681 0.9474; 0.8450 0.9118 0.9400"}}, "run_times": ["one phase's search with PET-MAD, and its r²SCAN+rVV10 relaxations in our DFT code (96 atoms): 117 s on 4 vCPUs (AMD EPYC).", "one phase's search with PET-MAD, and its r²SCAN+rVV10 relaxations in our DFT code (96 atoms): 120 s on 8 vCPUs (AMD EPYC).", "one phase's r²SCAN+rVV10 relaxations in our DFT code as a clamped film, with starts and steps from PET-MAD (96 atoms): 167 s on 8 vCPUs (AMD EPYC).", "r²SCAN+rVV10 relaxations and responses to fields and strains, for 1 phase, in our DFT code (96 atoms): 132 s on one H200.", "the phases relaxed again in r²SCAN, in our DFT code, with steps from PET-MAD (96 atoms): 123 s on 8 vCPUs (AMD EPYC).", "r²SCAN relaxations and responses to fields and strains, for 1 phase, in our DFT code (96 atoms): 84 s on one H200.", "the phases relaxed again in PBEsol, in our DFT code, with steps from PET-MAD (96 atoms): 62 s on 8 vCPUs (Intel Xeon).", "PBEsol relaxations and responses to fields and strains, for 1 phase, in our DFT code (96 atoms): 71 s on one H200.", "the phases relaxed again in LDA, in our DFT code, with steps from PET-MAD (96 atoms): 76 s on 8 vCPUs (AMD EPYC).", "LDA relaxations and responses to fields and strains, for 1 phase, in our DFT code (96 atoms): 66 s on one H200.", "HSE06 single points in our DFT code, with a search for lower electronic states (96 atoms): 12 s on one H200."]}